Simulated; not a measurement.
{"formula": "BaHfSe3", "space_group": "Cmcm", "property": "electric field gradients and quadrupole couplings", "method": {"name": "r²SCAN+rVV10", "program": "our DFT code", "known_error": "In our tests on 74 crystals, 83 quadrupole couplings of various elements lay typically 10% from the measured ones, and within 25% four times in five, though small ones can be far off."}, "notes": ["The gradients are for atoms at rest. Vzz is the tensor's principal value of largest size. A coupling is the size of eQVzz/h, for the isotope's tabulated quadrupole moment Q (Stone, IAEA, INDC(NDS)-0833, 2021). A site's number counts its element's sites in the structure's order.", "Spin–orbit coupling is left out, which can move the gradients at and beside Hf. In our tests it moved some heavy elements' by next to nothing, and Bi's in Bi₂Se₃ by over half."], "caution": "Some of these results are doubtful; see the notes after them.", "values": {"sites": {"Ba": {"Vzz_1e21_V_per_m2": -5.2, "asymmetry": 0.94, "Vzz_axis": "along b (towards a neighbouring Se)", "isotope": "137Ba", "quadrupole_coupling_size_MHz": 29.7, "highest_NQR_line_MHz": 16.9}, "Hf": {"Vzz_1e21_V_per_m2": -8.68, "asymmetry": 0.63, "isotope": "177Hf", "quadrupole_coupling_size_MHz": 707, "highest_NQR_line_MHz": 145}, "Se1": {"Vzz_1e21_V_per_m2": 5.62, "asymmetry": 0.23}, "Se2": {"Vzz_1e21_V_per_m2": -9.85, "asymmetry": 0.11}, "Se3": {"Vzz_1e21_V_per_m2": 4.8, "asymmetry": 0.59}}}, "structure": {"cell": {"a": 5.17, "b": 21.628, "c": 5.225}, "sites": [["Ba", "4c", 0, 0.1603, 0.25], ["Hf", "4c", 0, 0.4277, 0.25], ["Se", "4c", 0, 0.31, 0.25], ["Se", "4c", 0, 0.5588, 0.25], ["Se", "4c", 0, 0.9352, 0.25]], "relaxed_in": "r²SCAN+rVV10", "starting_structure": "a calculated one from the Alexandria database"}, "ground_state": {"method": "r²SCAN+rVV10", "program": "our DFT code", "energy_above_hull_meV_per_atom": 100, "magnetic_order": "none"}, "repeats": [{"of": "a calculation of field gradients", "report": ["Electric field gradients at Ba, by VASP in r²SCAN+rVV10, for the crystal at rest. Vzz is the tensor's principal value of largest size, in 10²¹ V/m², and η its asymmetry. C_Q is the size of eQVzz/h, for ¹³⁷Ba, which has spin 3/2 and Q = +236 mb. Every atom is held where it was in our DFT code's calculation of the field gradients.", "Ba: Vzz = −5.09 along b (towards a neighbouring Se) and η = 0.92, so ¹³⁷Ba has C_Q = 29.1 MHz and its NQR line at 16.4 MHz.", "Vzz at other sites: Hf −8.53, Se1 +5.59, Se2 −9.70, Se3 +4.66.", "Spin–orbit coupling is left out, which can move the gradients at and beside Hf.", "In our tests in r²SCAN, gradients of over 10²¹ V/m² differed between the two codes by 2.5% in the median, and by 14% or more at one site in ten.", "The number of sites follows from the structure, which the repeat holds, so it isn't checked."]}], "notes_on_the_results": {"notes": ["Where the asymmetry is near 1, Vzz's sign and axis say little.", "The remaining notes are on the crystal's structure and ground state.", "The crystal lies 100 meV per atom above another structure of this formula, one from our own calculations in space group Pnma.", "At its size, the gap in r²SCAN+rVV10 is typically 20 to 40% too narrow, by our tests, and can be under half the real one."]}, "run_times": {"this_property": ["Our DFT code, r²SCAN+rVV10 single point with electric field gradients (10 atoms, 189 k-points): 45 s on 4 vCPUs (Intel Xeon)."]}}